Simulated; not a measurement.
{"material": "amorphous SiO₂/largely crystalline HfO₂ with an oxide layer of 75% Ra and 25% Dy", "family": "dipole layers between amorphous silica and largely crystalline hafnia", "design": {"dopant": "Ra", "codopant": "Dy", "share": 25}, "added_cations_1e14_per_cm2": {"Dy": 1.81, "Ra": 5.44}, "method": "Learned potentials made this structure. NEP89 quenched the two films, and PET-MAD relaxed them, and then, with every mass set to 25 u, melted the middle of the stack at 5000 K, held it at 3200 K for 4.5 ps, cooled it to 1400 K in 9 ps and then to 100 K, and relaxed it. r²SCAN in our DFT code at 500 eV (PAW, Γ point, dipole correction) then relaxed it for up to 12 steps, towards 0.12 eV/Å. Atoms tagged 0 stayed where the potentials put them, and those tagged 2 moved as one body. The undoped stacks' and crystalline oxides' values were calculated beforehand in our DFT code, with the same PAW files. A threshold shift is the vacuum step of a blank, which is the same stack with a layer of HfO₂, less this stack's. The learned potential is poor for open 4f shells, so it melted Y in place of Dy, and only the DFT relaxation tells the two apart. There Dy is trivalent, with its 4f electrons held in the core, so their levels are left out of the gap.", "check_against_measurements": "This method missed its check: for six elements, differences between mean shifts were 0.32 V off, where 0.25 was allowed and predicting no change gives 0.44. That supports a large change's direction, and not its size. The other quantities are unchecked. Measured with Dy alone, in other stacks: about −0.25 V from a 1 nm cap, of which an unknown share reached the interface (Van Elshocht et al., Journal of Vacuum Science and Technology B 27, 209, 2009). No measured shift was compared for Ra.", "limits": "There is no silicon channel, gate metal or fixed charge, and the layer was put at the interface by hand. The potentials have no explicit long-range electrostatics. PET-MAD's energies favour large dipoles more than r²SCAN's do, so it probably exaggerates differences between layers. The slab's free faces can set its gap. The melt's height is fixed by an assumed volume for each oxide, which the added thickness mostly repeats.", "note": "This is one small glass. Its step scatters from glass to glass by 0.6 to 1.2 V, depending on the layer, so only the mean of many is a prediction. A state's shares are as our DFT code divides it among the atoms, and another division would give other shares.", "caution": "Some of these results are doubtful; see the notes after them.", "zero_of_the_shifts": "The blank only adds HfO₂ to HfO₂, which should shift nothing, yet its vacuum step lies 0.26 ± 0.05 V from that of the stack with no layer, for an unknown cause. So the zero of these shifts is unsure by about that much, and those from the blank were mostly more negative than the measured ones.", "threshold_shift_of_all_cells_V": {"mean": -1.025, "standard_error": 0.08, "cells": 124, "mean_from_the_stack_with_no_layer": -0.768}, "r2SCAN": {"vacuum_step_hafnia_less_silica_eV": -1.148, "slab_gap_eV": 3.906, "highest_filled_state_shares": {"O": 0.94, "Si": 0.01, "Hf": 0.03, "Ra": 0.02, "Dy": 0.0}, "lowest_empty_state_shares": {"O": 0.58, "Si": 0.04, "Hf": 0.05, "Ra": 0.3, "Dy": 0.04}, "threshold_shift_V": -0.855, "largest_force_left_eV_per_angstrom": 0.085, "dopants": {"Dy": {"effective_coordination_number": 4.29, "oxygen_bond_angstrom": 2.18, "share_of_its_oxygens_on_Si": 0.89, "share_of_its_oxygens_on_Hf": 0.11}, "Ra": {"effective_coordination_number": 5.72, "oxygen_bond_angstrom": 2.799, "share_of_its_oxygens_on_Si": 0.31, "share_of_its_oxygens_on_Hf": 0.75}}, "Si_O_Si_bridges": 42, "oxygens_on_one_Si": 12, "O_O_bonds": 0}, "structure_from_the_learned_potentials": {"cell_angstrom": [10.5, 10.5, 31.0], "elements": "O O Si O Si Si Si O O O O Si O O O O O O O Si O Si O Si O Si Si O O Si O Si O O O O O Si O O Si O Si Si O O Si O O O O Si Si O O O Si O Si O O O O O O O O Si O Si Si O Hf O O Hf O Hf O O Hf O Hf O O O O O Hf Hf O O Hf O O O O Hf O O Hf O O O O O O O Hf Hf O O O O Hf O Hf O Hf Hf O O Hf Hf Hf O O Hf O O Hf O Hf O O O O Hf O Hf O O O O Ra O O Dy O O Dy Ra Ra O Ra O O O Ra O Ra", "tags": "01110001101101101001010101101101101111000100010111111011000110001001110122111111122221211221121121211211112212212122222112221121222221112211212111111111111111111", "positions_angstrom": [[1.367, 3.552, 9.458], [9.215, 6.181, 13.315], [4.777, 4.934, 11.642], [3.397, 4.701, 10.83], [2.68, 0.043, 7.662], [1.785, 3.06, 7.961], [7.221, 2.867, 6.346], [5.168, 2.545, 14.652], [8.226, 0.758, 11.356], [1.906, 1.447, 7.894], [7.131, 8.86, 11.923], [7.081, 8.71, 13.53], [5.672, 4.278, 9.049], [10.227, 2.117, 13.743], [2.25, 1.501, 14.554], [3.459, 10.0, 9.008], [6.784, 4.628, 14.191], [0.466, 3.497, 7.036], [2.461, 7.602, 8.988], [3.792, 5.991, 14.312], [6.526, 1.433, 5.945], [1.993, 8.476, 13.921], [8.234, 2.994, 7.698], [8.149, 2.386, 11.536], [9.153, 5.465, 6.968], [6.561, 6.004, 15.025], [0.342, 2.148, 12.264], [6.089, 9.77, 7.179], [7.419, 3.398, 10.569], [7.026, 10.19, 10.95], [8.081, 5.749, 9.287], [0.565, 9.522, 11.376], [5.225, 3.498, 12.27], [5.876, 3.805, 6.559], [2.512, 9.57, 14.997], [1.844, 9.187, 12.445], [6.458, 7.348, 14.1], [2.459, 3.37, 10.666], [10.291, 7.312, 8.282], [7.688, 7.738, 7.757], [4.943, 3.433, 7.87], [3.317, 2.074, 10.387], [8.811, 6.591, 8.089], [9.366, 3.856, 6.816], [3.839, 0.305, 6.515], [3.871, 8.647, 11.096], [5.399, 0.698, 6.911], [4.459, 5.871, 12.891], [8.658, 8.692, 14.09], [6.599, 10.064, 14.243], [3.163, 7.445, 14.252], [9.721, 7.646, 13.323], [6.929, 4.793, 9.904], [5.242, 8.067, 8.969], [6.089, 5.643, 11.012], [2.752, 4.836, 14.672], [3.756, 8.474, 9.54], [8.5, 3.417, 5.427], [6.584, 8.789, 8.346], [5.687, 0.471, 11.263], [9.946, 8.528, 11.957], [1.533, 9.385, 7.366], [3.312, 3.668, 7.659], [7.314, 9.8, 9.395], [7.493, 2.442, 13.099], [0.505, 9.265, 9.759], [5.182, 1.82, 8.102], [1.506, 0.319, 15.419], [1.648, 3.097, 12.092], [6.126, 3.257, 13.589], [1.046, 8.33, 8.545], [0.63, 0.639, 11.623], [8.404, 9.748, 24.039], [4.906, 0.683, 25.566], [5.016, 2.382, 20.707], [10.084, 5.529, 21.182], [9.695, 9.309, 19.537], [7.647, 5.372, 18.336], [8.537, 0.722, 16.506], [5.141, 7.362, 21.305], [6.67, 3.328, 21.363], [10.151, 5.616, 23.758], [1.399, 4.497, 24.043], [3.154, 0.36, 23.754], [3.152, 5.607, 23.748], [3.108, 5.68, 20.618], [10.154, 0.365, 23.746], [3.627, 0.715, 19.005], [3.154, 3.706, 21.158], [6.654, 7.083, 25.14], [1.402, 0.682, 25.567], [7.606, 6.096, 16.228], [5.085, 2.42, 18.632], [1.399, 3.124, 25.517], [4.012, 2.096, 16.956], [7.814, 2.337, 20.058], [4.898, 3.125, 25.521], [3.201, 2.988, 15.395], [3.151, 3.081, 23.561], [1.746, 3.334, 16.748], [1.964, 2.025, 18.291], [8.401, 5.936, 25.573], [0.091, 10.27, 14.969], [10.459, 1.94, 18.682], [1.193, 4.305, 21.816], [8.434, 4.431, 21.994], [10.152, 8.339, 23.56], [6.652, 8.337, 23.556], [6.728, 6.396, 21.75], [10.153, 7.086, 25.145], [4.903, 5.934, 25.562], [6.759, 5.084, 20.251], [10.154, 3.089, 23.559], [8.538, 3.731, 17.26], [3.154, 7.08, 25.136], [3.153, 8.333, 23.552], [10.154, 1.832, 25.141], [6.654, 0.364, 23.749], [6.654, 1.83, 25.144], [3.1, 0.047, 20.835], [8.587, 9.884, 21.968], [8.404, 0.682, 25.567], [1.403, 9.747, 24.038], [3.153, 1.83, 25.145], [10.086, 8.699, 21.323], [2.139, 1.898, 20.744], [8.402, 8.377, 25.513], [3.039, 7.417, 21.508], [4.902, 8.375, 25.51], [8.405, 3.124, 25.515], [4.902, 4.492, 24.042], [6.654, 5.612, 23.751], [8.403, 4.499, 24.045], [1.339, 9.795, 21.845], [4.95, 5.952, 15.5], [5.044, 4.554, 22.016], [1.405, 8.376, 25.511], [4.904, 9.746, 24.038], [3.049, 8.647, 20.022], [8.525, 1.991, 18.057], [1.405, 5.935, 25.568], [6.496, 1.074, 18.174], [6.648, 3.085, 23.564], [8.63, 7.089, 21.489], [6.659, 9.649, 20.22], [3.246, 3.554, 19.109], [4.668, 10.067, 21.888], [8.705, 0.634, 14.403], [9.675, 2.864, 11.41], [0.612, 7.69, 14.225], [3.655, 0.283, 11.396], [10.084, 4.461, 15.111], [9.346, 8.623, 17.18], [9.482, 5.409, 19.332], [4.169, 6.112, 18.323], [5.933, 4.154, 18.068], [1.675, 0.469, 17.001], [7.061, 7.261, 18.554], [5.021, 10.208, 16.298], [0.901, 7.062, 21.344], [10.116, 1.723, 21.344]]}, "structure_after_r2SCAN": {"cell_angstrom": [10.5, 10.5, 31.0], "elements": "O O Si O Si Si Si O O O O Si O O O O O O O Si O Si O Si O Si Si O O Si O Si O O O O O Si O O Si O Si Si O O Si O O O O Si Si O O O Si O Si O O O O O O O O Si O Si Si O Hf O O Hf O Hf O O Hf O Hf O O O O O Hf Hf O O Hf O O O O Hf O O Hf O O O O O O O Hf Hf O O O O Hf O Hf O Hf Hf O O Hf Hf Hf O O Hf O O Hf O Hf O O O O Hf O Hf O O O O Ra O O Dy O O Dy Ra Ra O Ra O O O Ra O Ra", "tags": "01110001101101101001010101101101101111000100010111111011000110001001110122111111122221211221121121211211112212212122222112221121222221112211212111111111111111111", "positions_angstrom": [[1.367, 3.552, 9.458], [9.047, 6.404, 13.266], [4.698, 5.087, 11.624], [3.335, 4.761, 10.811], [2.68, 0.043, 7.662], [1.785, 3.06, 7.961], [7.221, 2.867, 6.346], [4.999, 2.71, 14.655], [8.121, 0.885, 11.382], [1.906, 1.447, 7.894], [7.035, 8.996, 11.939], [6.956, 8.9, 13.551], [5.672, 4.278, 9.049], [10.137, 2.153, 13.73], [2.163, 1.563, 14.577], [3.459, 10.0, 9.008], [6.672, 4.8, 14.265], [0.466, 3.497, 7.036], [2.461, 7.602, 8.988], [3.671, 6.209, 14.216], [6.526, 1.433, 5.945], [1.851, 8.67, 13.986], [8.234, 2.994, 7.698], [8.066, 2.501, 11.611], [9.153, 5.465, 6.968], [6.388, 6.224, 15.035], [0.258, 2.229, 12.259], [6.089, 9.77, 7.179], [7.336, 3.506, 10.645], [6.978, 10.28, 10.924], [8.081, 5.749, 9.287], [0.5, 9.642, 11.364], [5.152, 3.681, 12.302], [5.876, 3.805, 6.559], [2.298, 9.668, 15.185], [1.755, 9.388, 12.498], [6.322, 7.528, 14.066], [2.434, 3.4, 10.692], [10.291, 7.312, 8.282], [7.688, 7.738, 7.757], [4.943, 3.433, 7.87], [3.296, 2.107, 10.419], [8.811, 6.591, 8.089], [9.366, 3.856, 6.816], [3.839, 0.305, 6.515], [3.8, 8.666, 11.095], [5.399, 0.698, 6.911], [4.383, 6.092, 12.81], [8.534, 8.906, 14.116], [6.449, 10.253, 14.24], [3.065, 7.67, 14.17], [9.586, 7.854, 13.345], [6.88, 4.867, 9.923], [5.242, 8.067, 8.969], [6.0, 5.773, 10.94], [2.593, 5.062, 14.469], [3.756, 8.474, 9.54], [8.5, 3.417, 5.427], [6.584, 8.789, 8.346], [5.617, 0.554, 11.118], [9.855, 8.709, 11.969], [1.533, 9.385, 7.366], [3.312, 3.668, 7.659], [7.314, 9.8, 9.395], [7.386, 2.601, 13.164], [0.505, 9.265, 9.759], [5.182, 1.82, 8.102], [1.372, 0.494, 15.557], [1.589, 3.15, 12.096], [6.01, 3.434, 13.645], [1.046, 8.33, 8.545], [0.522, 0.764, 11.512], [8.032, 10.577, 24.12], [4.534, 1.512, 25.648], [4.654, 3.241, 20.741], [9.708, 6.304, 21.235], [9.198, 10.053, 19.609], [7.303, 5.866, 18.341], [8.16, 1.171, 16.554], [4.782, 8.105, 21.367], [6.355, 4.029, 21.426], [9.779, 6.445, 23.839], [1.027, 5.326, 24.124], [2.782, 1.189, 23.836], [2.78, 6.436, 23.83], [2.762, 6.429, 20.586], [9.782, 1.194, 23.828], [3.273, 1.449, 19.142], [2.804, 4.457, 21.15], [6.281, 7.912, 25.221], [1.029, 1.511, 25.649], [7.449, 6.399, 16.213], [4.699, 3.095, 18.679], [1.027, 3.953, 25.599], [3.71, 2.732, 16.962], [7.482, 2.97, 20.18], [4.526, 3.954, 25.603], [2.9, 3.256, 15.272], [2.779, 3.91, 23.642], [1.332, 3.591, 16.469], [1.64, 2.568, 18.188], [8.028, 6.765, 25.655], [-0.107, 10.477, 15.276], [10.206, 2.422, 18.702], [0.838, 5.133, 21.879], [8.038, 5.242, 22.075], [9.78, 9.168, 23.642], [6.28, 9.166, 23.638], [6.325, 7.063, 21.762], [9.781, 7.915, 25.227], [4.531, 6.763, 25.644], [6.411, 5.73, 20.267], [9.782, 3.918, 23.641], [8.21, 4.132, 17.424], [2.781, 7.91, 25.217], [2.781, 9.162, 23.634], [9.782, 2.661, 25.222], [6.282, 1.193, 23.831], [6.282, 2.659, 25.226], [2.731, 0.8, 20.974], [8.216, 10.696, 22.07], [8.032, 1.511, 25.648], [1.03, 10.576, 24.12], [2.781, 2.659, 25.227], [9.67, 9.496, 21.401], [1.884, 2.652, 21.032], [8.03, 9.206, 25.594], [2.661, 8.11, 21.564], [4.53, 9.204, 25.592], [8.033, 3.953, 25.596], [4.53, 5.322, 24.124], [6.282, 6.441, 23.832], [8.031, 5.328, 24.126], [0.927, 10.598, 21.924], [4.772, 6.138, 15.454], [4.746, 5.378, 22.099], [1.033, 9.205, 25.593], [4.532, 10.576, 24.12], [2.664, 9.381, 20.147], [8.199, 2.398, 18.178], [1.033, 6.764, 25.65], [6.137, 1.744, 18.283], [6.276, 3.914, 23.645], [8.218, 7.857, 21.509], [6.302, 10.349, 20.348], [2.787, 4.191, 19.082], [4.324, 10.873, 21.993], [8.564, 0.797, 14.512], [9.588, 2.99, 11.444], [0.462, 7.896, 14.257], [3.622, 0.302, 11.428], [9.625, 4.616, 15.068], [9.086, 8.952, 17.367], [9.153, 6.136, 19.372], [3.911, 6.864, 18.305], [5.552, 4.798, 18.085], [1.62, 0.834, 17.097], [6.623, 7.743, 18.395], [4.922, 10.881, 16.303], [0.499, 7.855, 21.385], [9.849, 2.529, 21.439]]}, "notes_on_the_results": {"known_limit": "Where our DFT code holds a lanthanide's 4f shell in the core, it uses pslibrary's PAW files with an added f projector. That projector was set by agreement with VASP, so a repeat in VASP isn't wholly independent. "}, "run_times": ["melt and quench of 2 cells with the learned potential PET-MAD, 64 runs (161 atoms): 2,037 to 5,938 s each on 4 vCPUs (AMD EPYC, Intel Xeon).", "r²SCAN relaxation in our DFT code, 127 runs (161 atoms): 320 to 2,757 s each on 16 vCPUs (AMD EPYC, Intel Xeon).", "HSE06 single point in our DFT code, 4 runs (161 atoms): 553 to 1,303 s each on 16 vCPUs (AMD EPYC, Intel Xeon)."]}